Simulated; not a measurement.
{"formula": "PbFeO4", "space_group": "P2/c", "property": "Bader charges", "method": {"name": "r²SCAN+U (U = 2.5 eV on Fe), with Bader's analysis of the density", "program": "our DFT code", "known_error": "In our tests on over 100 crystals, our DFT code's and VASP's mean charges of an element differed by 0.01 e in the median, and by about 0.3 e at most, in perchlorates, where our DFT code's match a calculation with all the electrons."}, "notes": ["A Bader charge is not an oxidation state: in a salt it's usually smaller, and in an alloy it also counts how the atoms share the space.", "Our own script averages the atoms' charges, and gives any maximum of the density on a bond between two like atoms of a non-metal or metalloid to those atoms.", "The values leave out spin–orbit coupling.", "The remaining notes are on the crystal's structure and ground state.", "In our tests on oxides, the gap in r²SCAN with a U missed measured ones by 0.5 eV on average, and was about as often too wide as too narrow.", "r²SCAN+U can choose the wrong magnetic order, or give one to a crystal that really has none."], "caution": "The crystal's structure or ground state is in some doubt; see the notes after the results.", "structure": {"cell": {"a": 4.767, "b": 5.547, "c": 5.28, "beta": 97.31}, "sites": [["Pb", "2e", 0, 0.1993, 0.25], ["Fe", "2f", 0.5, 0.6533, 0.25], ["O", "4g", 0.2493, 0.1151, 0.6063], ["O", "4g", 0.2832, 0.4159, 0.06]], "relaxed_in": "r²SCAN+U (U = 2.5 eV on Fe)", "starting_structure": "a calculated one, made by putting other elements into a structure from the Materials Project or the Crystallography Open Database and relaxing it with the learned potential PET-OMat"}, "values": {"mean_charges_e": {"Pb": 2.19, "Fe": 1.99, "O": -1.05}, "mean_basin_volumes_Å3": {"Pb": 13.5, "Fe": 7.0, "O": 12.2}}, "ground_state": {"method": "r²SCAN+U", "program": "our DFT code", "energy_above_hull_meV_per_atom": 117, "magnetic_order": "antiferromagnetic"}, "notes_on_the_results": {"notes": ["The remaining notes are on the crystal's structure and ground state.", "In its magnetic order, a distortion strains the crystal by up to 0.4% and shifts atoms by up to 0.01 Å, which is averaged out in the structure that is given."]}, "run_times": {"this_property": ["Our DFT code, r²SCAN+U single point with Bader charges (24 atoms, 144 k-points, spin-polarised): 28 s on 16 vCPUs (AMD EPYC)."]}}